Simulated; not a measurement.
{"formula": "Ti4MoTe4", "space_group": "I4/m", "property": "relaxed structure and formation energy", "method": {"name": "r²SCAN", "program": "dft", "known_error": "On compounds other than oxides and halides in our tests, it missed measured formation enthalpies by 0.06 eV per atom and volumes by 1.6% on average. Its competing phases and elements may have used any of our builds. Put on one zero, their energies agreed within 0.13 meV per atom in nine of ten, but about one magnetic run in fifty ended in another state."}, "notes": ["A learned potential took the relaxation's first steps, and DFT finished it. No distortion of lower symmetry was looked for, except any that an order of spins or orbitals brings, so the crystal may be unstable against one.", "The values with spin–orbit coupling rest on a further run, with no atom moved and the spins started along c. All the others leave it out.", "The hull is built from a list of measured and predicted phases of these elements, in the same method. Most of those were relaxed by a learned potential and then loosely by DFT, which in a few left the potential's cell as it was.", "In our tests the cohesive energies of 22 transition metals missed by 0.4 eV per atom on average, and a compound carries its elements' errors in proportion.", "The formation energy is relative to ω-Ti (lower in r²SCAN than its usual form), bcc Mo and trigonal Te.", "Our list of phases has no other structure of this formula, so none was compared."], "caution": "Some of these results are doubtful; see the notes after them.", "structure": {"cell": {"a": 10.106, "c": 4.054}, "sites": [["Ti", "8h", 0.3311, 0.4018, 0], ["Mo", "2a", 0, 0, 0], ["Te", "8h", 0.0697, 0.2748, 0]], "relaxed_in": "r²SCAN", "before_relaxation": {"source": "a calculated one, made by putting other elements into a structure from the Materials Project or the Crystallography Open Database and relaxing it with the learned potential PET-OMat", "space_group": "I4/m", "cell": {"a": 10.163, "c": 3.768}, "sites": [["Ti", "8h", 0.3231, 0.3908, 0], ["Mo", "2a", 0, 0, 0], ["Te", "8h", 0.0654, 0.2819, 0]]}}, "values": {"formation_energy_eV_per_atom": -0.742, "energy_above_hull_meV_per_atom": 0, "cohesive_energy_eV_per_atom": 4.46, "band_gap_eV": 0.0, "states_at_fermi_level_per_eV_per_atom": 0.23, "unenhanced_sommerfeld_coefficient_mJ_per_K2_per_mol_of_atoms": 0.53, "density_g_per_cm3": 6.4, "volume_Å3_per_atom": 23.0, "magnetic_order": "antiferromagnetic", "kind_of_order_is_decided_in_this_method": true, "net_moment_μB_per_formula_unit": 0.0, "formation_energy_with_spin_orbit_eV_per_atom": -0.733, "band_gap_with_spin_orbit_eV": 0.0, "states_at_fermi_level_with_spin_orbit_per_eV_per_atom": 0.23, "dimensions_of_bonding": 3, "is_polar": false, "nearest_neighbours_Å": {"Ti–Ti": 2.79, "Ti–Mo": 2.83, "Ti–Te": 2.85}, "neighbours": {"Ti": "2 Ti at 2.79 Å, 2 Mo at 2.83 Å and 5 Te (2 at 2.85, 2 at 2.88 and 1 at 2.94 Å)", "Mo": "8 Ti at 2.83 Å and 4 Te at 2.87 Å", "Te": "5 Ti (2 at 2.85, 2 at 2.88 and 1 at 2.94 Å) and 1 Mo at 2.87 Å"}, "lowest_mixture_of_other_formulas": [{"formula": "Ti3Te4", "space_group": "C2/m", "share_of_atoms": 0.486, "formation_energy_eV_per_atom": -0.864, "structure_is_from": "the Materials Project"}, {"formula": "Ti5Te4", "space_group": "I4/m", "share_of_atoms": 0.375, "formation_energy_eV_per_atom": -0.788, "structure_is_from": "the Materials Project"}, {"formula": "TiMo4", "space_group": "R-3m", "share_of_atoms": 0.139, "formation_energy_eV_per_atom": -0.137, "structure_is_from": "OQMD"}], "energy_above_that_mixture_meV_per_atom": -8}, "notes_on_the_results": {"notes": ["The states at the Fermi level are averaged over about 0.1 eV. Its bands overlap so little that this average may be what gives it most of them, so they and the Sommerfeld coefficient are only rough.", "Through its 5 Te, Ti shares edges with 6 Ti and 2 Mo, and corners with 8 Ti (Ti–Te–Ti 118 to 134°) and 1 Mo. Through its 4 Te, Mo shares edges with 8 Ti, and corners with 4 Ti.", "Only some starts reach its moments, and DFT often gives such a metal moments that the real one lacks, so this one's may not be real.", "It has no gap, as the valence and conduction bands overlap, by at least 0.15 eV.", "With spin–orbit coupling it has no gap, as the valence and conduction bands overlap by at least 0.14 eV. Without it there is none, as they overlap by at least 0.15 eV. The two overlaps come from different k-points, so a change in them needn't all be the coupling's."]}, "run_times": {"relaxation_and_ground_state": ["The learned potential PET-MAD, first guess at the structure, which DFT may not use (9 atoms): 17 s on 4 vCPUs (AMD EPYC).", "r²SCAN single point, 14 runs (9 atoms): from 8 s (192 k-points, light settings) to 48 s (160 k-points, spin-polarised, light settings) on 4 vCPUs (AMD EPYC), summing to 4.7 min.", "r²SCAN single point, 16 runs: from 10 s (9 atoms, 160 k-points, spin-polarised, light settings) to 82 s (18 atoms, 245 k-points, spin-polarised) on 16 vCPUs (AMD EPYC), summing to 6.3 min.", "r²SCAN relaxation, 3 runs: from 13 s (9 atoms, 192 k-points, 9 steps) to 79 s (18 atoms, 100 k-points, spin-polarised, 6 steps) on 16 vCPUs (AMD EPYC), summing to 1.8 min.", "r²SCAN single point, 2 runs (9 atoms, spin-polarised, light settings): 38 s (160 k-points) and 45 s (192 k-points) on 4 vCPUs (AMD EPYC).", "r²SCAN single point with band energies, 3 runs (18 atoms, 245 k-points, spin-polarised): from 80 s (bands at 30 k-points) to 1.9 min (bands at 292 k-points) on 16 vCPUs (AMD EPYC), summing to 4.8 min.", "r²SCAN single point with density of states (18 atoms, 48 k-points, 384-point k-mesh for the density of states, spin-polarised): 45 s on 16 vCPUs (AMD EPYC).", "r²SCAN+SOC single point with density of states (18 atoms, 48 k-points, 384-point k-mesh for the density of states): 3.1 min on 16 vCPUs (AMD EPYC).", "r²SCAN+SOC single point with band energies (18 atoms, 48 k-points, bands at 15 k-points): 75 s on 16 vCPUs (AMD EPYC).", "Together these used 5.2 vCPU-hours."]}}